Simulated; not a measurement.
{"formula": "CaV2As2", "space_group": "I4/mmm", "property": "Bader charges", "method": {"name": "r²SCAN, with Bader's analysis of the density", "program": "our DFT code", "known_error": "In our tests on over 100 crystals, our DFT code's and VASP's mean charges of an element differed by 0.01 e in the median, and by about 0.3 e at most, in perchlorates, where our DFT code's match a calculation with all the electrons."}, "notes": ["A Bader charge is not an oxidation state: in a salt it's usually smaller, and in an alloy it also counts how the atoms share the space.", "Our own script averages the atoms' charges, and gives any maximum of the density on a bond between two like atoms of a non-metal or metalloid to those atoms.", "Electrons between the atoms, as in an electride, count as an atom's unless the density has a maximum there."], "caution": "The crystal's structure or ground state is in some doubt; see the notes after the results.", "values": {"mean_charges_e": {"Ca": 1.45, "V": 0.84, "As": -1.56}, "mean_basin_volumes_Å3": {"Ca": 14.2, "V": 12.6, "As": 28.0}}, "structure": {"cell": {"a": 3.86, "c": 12.81}, "sites": [["Ca", "2a", 0, 0, 0], ["V", "4d", 0, 0.5, 0.25], ["As", "4e", 0, 0, 0.3747]], "relaxed_in": "r²SCAN", "starting_structure": "a calculated one from the Open Quantum Materials Database"}, "ground_state": {"method": "r²SCAN", "program": "our DFT code", "energy_above_hull_meV_per_atom": 73, "magnetic_order": "antiferromagnetic"}, "notes_on_the_results": {"notes": ["The remaining notes are on the crystal's structure and ground state.", "Only some starts reach its moments, and DFT often gives such a metal moments that the real one lacks, so this one's may not be real."]}, "run_times": {"this_property": ["Our DFT code, r²SCAN single point with Bader charges (10 atoms, 512 k-points, spin-polarised): 17 s on 16 vCPUs (AMD EPYC)."]}}